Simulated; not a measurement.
{"formula": "TiTaO4", "space_group": "I4_1md", "property": "spontaneous polarisation and its reversal", "method": {"name": "r²SCAN+U (U = 1.4 eV on Ti), with a search for a non-polar structure from which the Berry phase could be followed, at 0 K", "program": "The DFT code, with our own scripts for that search", "known_error": "The error of these figures isn't known, since our tests against measurement counted no such run."}, "notes": ["The values leave out spin–orbit coupling.", "The remaining notes are on the crystal's structure and ground state.", "r²SCAN+U can choose the wrong magnetic order, or give one to a crystal that really has none.", "A U can give moments to a compound with one d electron that really has none, as it does the metal SrVO₃, and VO₂, whose ions really pair."], "values": {"spontaneous_polarisation_μC_per_cm2": null, "switching_barrier_upper_bound_meV_per_atom": null, "polar_well_depth_upper_bound_meV_per_atom": null, "ideal_switching_field_upper_bound_MV_per_cm": null, "reference_energy_above_the_crystal_meV_per_atom": null, "reference_structure": {"space_group": "C2/m", "cell": {"a": 10.031, "b": 6.206, "c": 6.844, "beta": 132.36}, "sites": [["Ti", "4i", 0.0939, 0, 0.345], ["Ta", "4i", 0.2842, 0, 0.0349], ["O", "4i", 0.2208, 0, 0.6982], ["O", "4i", 0.2296, 0, 0.2565], ["O", "8j", 0.0609, 0.2501, 0.8158]]}}, "structure": {"cell": {"a": 6.655, "c": 6.192}, "sites": [["Ti", "4a", 0, 0, 0], ["Ta", "4a", 0, 0, 0.4887], ["O", "8b", 0, 0.1981, 0.7373], ["O", "8b", 0, 0.2017, 0.2631]], "relaxed_in": "r²SCAN+U (U = 1.4 eV on Ti)", "starting_structure": "a calculated one from the Materials Project"}, "ground_state": {"method": "r²SCAN+U", "program": "dft", "energy_above_hull_meV_per_atom": 0, "magnetic_order": "antiferromagnetic"}, "notes_on_the_results": {"notes": ["No polarisation or barrier is given. The reference is a non-polar structure halfway to the reversed crystal, but its moments aren't the crystal's. Routes that move the atoms far, as a large turn of a group does, or that shear the cell much, as sliding layers do, aren't tried.", "Relaxed with its symmetry held, the reference came out 251 meV per atom above the crystal. It is given with its own axes, origin and order of sites.", "With a U this crystal's electrons have several states, which weren't searched again in the reference. That could therefore lie lower, so its energy, the well's depth and the field aren't given as values."]}, "run_times": {"this_property": ["The learned potential PET-OMat, screening of polarisation-switching paths (24 atoms, 2 paths): 14 s on 4 vCPUs (AMD EPYC).", "r²SCAN+U relaxation, 4 runs (24 atoms, spin-polarised): from 5.9 min (64 k-points, 10 steps) to 40 min (32 k-points, 31 steps) on 16 vCPUs (Intel Xeon), summing to 69 min.", "r²SCAN+U single point, 2 runs (24 atoms, 128 k-points, spin-polarised): 35 to 65 s each on 16 vCPUs.", "r²SCAN+U relaxation, with its SCF unconverged (24 atoms, 32 k-points, spin-polarised, 21 steps): 17 min on 16 vCPUs (AMD EPYC).", "r²SCAN+U single point with band energies, 3 runs (24 atoms, 128 k-points, spin-polarised): from 2.1 min (bands at 15 k-points) to 2.6 min (bands at 150 k-points) on 16 vCPUs, summing to 7.0 min.", "Together these used 25 vCPU-hours."]}}